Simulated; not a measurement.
{"formula": "Y3MgN", "space_group": "R-3c", "property": "Bader charges", "method": {"name": "r²SCAN, with Bader's analysis of the density", "program": "our DFT code", "known_error": "In our tests on over 100 crystals, our DFT code's and VASP's mean charges of an element differed by 0.01 e in the median, and by about 0.3 e at most, in perchlorates, where our DFT code's match a calculation with all the electrons."}, "notes": ["A Bader charge is not an oxidation state: in a salt it's usually smaller, and in an alloy it also counts how the atoms share the space.", "Our own script averages the atoms' charges, and gives any maximum of the density on a bond between two like atoms of a non-metal or metalloid to those atoms.", "Electrons between the atoms, as in an electride, count as an atom's unless the density has a maximum there."], "structure": {"cell": {"a": 6.889, "c": 16.915}, "sites": [["Y", "18e", 0.479, 0, 0.25], ["Mg", "6a", 0, 0, 0.25], ["N", "6b", 0, 0, 0]], "relaxed_in": "r²SCAN", "starting_structure": "a calculated one from the Alexandria database"}, "values": {"mean_charges_e": {"Y": 1.19, "Mg": -1.46, "N": -2.1}, "mean_basin_volumes_Å3": {"Y": 21.1, "Mg": 35.6, "N": 16.9}}, "ground_state": {"method": "r²SCAN", "program": "our DFT code", "energy_above_hull_meV_per_atom": 0, "magnetic_order": "none"}, "run_times": {"this_property": ["Our DFT code, r²SCAN single point with Bader charges (10 atoms, 7×7×7 k-mesh): 23 s on 4 vCPUs (AMD EPYC)."]}}